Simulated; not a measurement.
{"formula": "La3Mn2N6", "space_group": "I4/mmm", "property": "Bader charges", "method": {"name": "r²SCAN, with Bader's analysis of the density", "program": "our DFT code", "known_error": "In our tests on over 100 crystals, our DFT code's and VASP's mean charges of an element differed by 0.01 e in the median, and by about 0.3 e at most, in perchlorates, where our DFT code's match a calculation with all the electrons."}, "notes": ["Sites are numbered by element in the order of the structure's list, and are given only where an element's atoms differ by 0.05 e or more.", "A Bader charge is not an oxidation state: in a salt it's usually smaller, and in an alloy it also counts how the atoms share the space.", "Our own script averages the atoms' charges, and gives any maximum of the density on a bond between two like atoms of a non-metal or metalloid to those atoms.", "Electrons between the atoms, as in an electride, count as an atom's unless the density has a maximum there.", "The remaining notes are on the crystal's structure and ground state.", "r²SCAN can give a metal moments that are too large, or that the real one lacks, and can choose the wrong order."], "structure": {"cell": {"a": 3.858, "c": 20.177}, "sites": [["La", "2a", 0, 0, 0], ["La", "4e", 0, 0, 0.1798], ["Mn", "4e", 0, 0, 0.3951], ["N", "4e", 0, 0, 0.3054], ["N", "8g", 0, 0.5, 0.0868]], "relaxed_in": "r²SCAN", "starting_structure": "a calculated one from the Alexandria database"}, "values": {"mean_charges_e": {"La": 1.91, "Mn": 1.52, "N": -1.46}, "charges_of_unlike_sites_e": {"N1": -1.5, "N2": -1.44}, "mean_basin_volumes_Å3": {"La": 18.2, "Mn": 8.4, "N": 13.1}}, "ground_state": {"method": "r²SCAN", "program": "our DFT code", "energy_above_hull_meV_per_atom": 36, "magnetic_order": "antiferromagnetic"}, "run_times": {"this_property": ["Our DFT code, r²SCAN single point with Bader charges (11 atoms, 675 k-points, spin-polarised): 31 s on 16 vCPUs (AMD EPYC)."]}}